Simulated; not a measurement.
{"formula": "Mg2(PO4)(OH)", "space_group": "Pnma", "property": "spin–orbit splittings at the band edges", "method": {"name": "r²SCAN with spin–orbit coupling", "program": "dft", "known_error": "In our tests on 11 semiconductors with no atom heavier than tellurium, r²SCAN's split-off energies were typically 5% under the measured ones (in Carrier and Wei, arXiv:cond-mat/0403409), while its gaps are usually too narrow, and its spin splittings have had only one test against measurement (Sakano et al., arXiv:1205.3005)."}, "notes": ["The bands, and so the gap, were made self-consistent with spin–orbit coupling, with no atom moved.", "The crystal has an inversion, which with time reversal keeps every level twofold, so no band's spins are split.", "The remaining notes are on the crystal's structure and ground state.", "A real form can lie above another if it is made at high pressure or temperature. DFT can also misrank two forms, as r²SCAN puts rutile above anatase, and hcp Co above bcc.", "The gap in r²SCAN is typically 20 to 30% too narrow, by our tests."], "caution": "The crystal's structure or ground state is in some doubt; see the notes after the results.", "structure": {"cell": {"a": 8.24, "b": 6.137, "c": 7.391}, "sites": [["Mg", "4a", 0, 0, 0], ["Mg", "4c", 0.177, 0.25, 0.4226], ["H", "4c", 0.4479, 0.25, 0.2348], ["P", "4c", 0.3237, 0.25, 0.8331], ["O", "4c", 0.0413, 0.25, 0.186], ["O", "4c", 0.3651, 0.25, 0.6268], ["O", "4c", 0.4803, 0.25, 0.9387], ["O", "8d", 0.2218, 0.0456, 0.8754]], "relaxed_in": "r²SCAN", "starting_structure": "a calculated one from the Materials Project"}, "values": {"r²SCAN_gap_without_the_coupling_eV": 5.85, "r²SCAN_gap_with_the_coupling_eV": 5.85, "valence_top_at": "Γ", "conduction_bottom_at": "Γ", "valence_spin_splitting_meV": 0, "valence_spin_splitting_coefficient_α_eV_Å": 0, "conduction_spin_splitting_meV": 0, "conduction_spin_splitting_coefficient_α_eV_Å": 0}, "ground_state": {"method": "r²SCAN", "program": "dft", "energy_above_hull_meV_per_atom": 6, "magnetic_order": "none"}, "notes_on_the_results": {"notes": ["Without the coupling, neither edge is a threefold level that lies clear of the other bands, so no split-off energy is given.", "The remaining notes are on the crystal's structure and ground state.", "The crystal lies 6 meV per atom above another structure of this formula, one built by analogy with a form of Zn₂HPO₅, in space group Pnnm."]}, "run_times": {"this_property": ["r²SCAN+SOC single point with band energies (36 atoms, 24 k-points, with a search for the band edges over many further k-points): 25 s on 16 vCPUs (AMD EPYC)."]}}